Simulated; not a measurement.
{"material": "amorphous SiO₂/largely crystalline HfO₂ with an oxide layer of 50% Dy and 50% Sm", "family": "dipole layers between amorphous silica and largely crystalline hafnia", "design": {"dopant": "Dy", "codopant": "Sm", "share": 50}, "added_cations_1e14_per_cm2": {"Dy": 3.63, "Sm": 3.63}, "method": "Learned potentials made this structure. NEP89 quenched the two films, and PET-MAD relaxed them, and then, with every mass set to 25 u, melted the middle of the stack at 5000 K, held it at 3200 K for 4.5 ps, cooled it to 1400 K in 9 ps and then to 100 K, and relaxed it. r²SCAN in our DFT code at 500 eV (PAW, Γ point, dipole correction) then relaxed it for up to 12 steps, towards 0.12 eV/Å. Atoms tagged 0 stayed where the potentials put them, and those tagged 2 moved as one body. The undoped stacks' and crystalline oxides' values were calculated beforehand in our DFT code, with the same PAW files. A threshold shift is the vacuum step of a blank, which is the same stack with a layer of HfO₂, less this stack's. The learned potential is poor for open 4f shells, so it melted Y in place of Dy, and only the DFT relaxation tells the two apart. There Dy is trivalent, with its 4f electrons held in the core, so their levels are left out of the gap. The learned potential is poor for open 4f shells, so it melted Y in place of Sm, and only the DFT relaxation tells the two apart. There Sm is trivalent, with its 4f electrons held in the core, so their levels are left out of the gap.", "check_against_measurements": "This method missed its check: for six elements, differences between mean shifts were 0.32 V off, where 0.25 was allowed and predicting no change gives 0.44. That supports a large change's direction, and not its size. The other quantities are unchecked. Measured with Dy alone, in other stacks: about −0.25 V from a 1 nm cap, of which an unknown share reached the interface (Van Elshocht et al., Journal of Vacuum Science and Technology B 27, 209, 2009). No measured shift was compared for Sm.", "limits": "There is no silicon channel, gate metal or fixed charge, and the layer was put at the interface by hand. The potentials have no explicit long-range electrostatics. PET-MAD's energies favour large dipoles more than r²SCAN's do, so it probably exaggerates differences between layers. The slab's free faces can set its gap. The melt's height is fixed by an assumed volume for each oxide, which the added thickness mostly repeats.", "note": "This is one small glass. Its step scatters from glass to glass by 0.6 to 1.2 V, depending on the layer, so only the mean of many is a prediction. A state's shares are as our DFT code divides it among the atoms, and another division would give other shares.", "caution": "Some of these results are doubtful; see the notes after them.", "zero_of_the_shifts": "The blank only adds HfO₂ to HfO₂, which should shift nothing, yet its vacuum step lies 0.26 ± 0.05 V from that of the stack with no layer, for an unknown cause. So the zero of these shifts is unsure by about that much, and those from the blank were mostly more negative than the measured ones.", "threshold_shift_of_all_cells_V": {"mean": -0.524, "standard_error": 0.077, "cells": 128, "mean_from_the_stack_with_no_layer": -0.259}, "r2SCAN": {"vacuum_step_hafnia_less_silica_eV": -1.155, "slab_gap_eV": 4.406, "highest_filled_state_shares": {"Si": 0.0, "O": 0.95, "Hf": 0.05, "Dy": 0.0, "Sm": 0.0}, "lowest_empty_state_shares": {"Si": 0.01, "O": 0.48, "Hf": 0.38, "Dy": 0.11, "Sm": 0.02}, "threshold_shift_V": -0.318, "largest_force_left_eV_per_angstrom": 0.482, "dopants": {"Dy": {"effective_coordination_number": 6.0, "oxygen_bond_angstrom": 2.316, "share_of_its_oxygens_on_Si": 0.28, "share_of_its_oxygens_on_Hf": 0.76}, "Sm": {"effective_coordination_number": 6.21, "oxygen_bond_angstrom": 2.409, "share_of_its_oxygens_on_Si": 0.45, "share_of_its_oxygens_on_Hf": 0.5}}, "Si_O_Si_bridges": 43, "oxygens_on_one_Si": 10, "O_O_bonds": 0}, "structure_from_the_learned_potentials": {"cell_angstrom": [10.5, 10.5, 29.0], "elements": "Si Si O O O O O Si O O Si O O O Si O O O Si O O Si Si O O O O Si O O O O Si O Si O Si O Si O O O O O Si O Si Si Si O O Si Si O O O O O O Si O O O O O Si O Si Si O Si O O O O Hf O Hf Hf Hf O O O O O O Hf Hf Hf O O O Hf Hf Hf O O O O O Hf O O O O Hf Hf O O Hf O Hf O O O Hf Hf O O O Hf Hf O O Hf O Hf Hf O Hf O Hf O O O O O O O O O O O O O O Dy O O Dy O O O O O O Sm O O Dy Sm Dy Sm Sm", "tags": "00011101010000001100100100011011000111101101111110000000010110110001011022212212211211211212211211212222111122221212121212111122212211111111222211111111111111111111", "positions_angstrom": [[7.484, 8.54, 6.103], [7.099, 0.85, 6.092], [1.597, 6.34, 5.761], [5.385, 9.765, 11.717], [1.759, 5.946, 16.301], [8.044, 9.95, 11.402], [4.735, 9.194, 8.77], [1.551, 9.816, 11.191], [6.748, 2.186, 5.226], [1.311, 0.773, 10.493], [2.865, 2.581, 6.228], [6.34, 3.605, 7.336], [8.898, 7.745, 6.15], [1.711, 3.65, 5.792], [1.023, 4.974, 6.403], [5.766, 0.5, 6.992], [9.354, 4.124, 17.496], [7.942, 4.011, 12.035], [5.43, 6.338, 5.867], [4.28, 2.982, 5.588], [6.74, 1.58, 11.987], [6.027, 9.98, 8.242], [9.657, 0.68, 7.922], [9.862, 2.545, 11.15], [5.428, 6.012, 7.482], [2.886, 7.628, 7.718], [1.308, 4.886, 8.005], [2.01, 4.323, 16.309], [0.588, 6.672, 10.923], [9.919, 5.189, 6.211], [6.546, 0.349, 9.515], [10.494, 4.656, 12.42], [6.574, 5.019, 8.119], [10.076, 2.051, 8.716], [5.82, 3.424, 5.795], [1.585, 3.256, 9.969], [6.564, 0.115, 11.132], [1.946, 6.778, 13.194], [0.58, 6.268, 12.524], [6.456, 7.503, 5.437], [3.708, 4.596, 9.419], [9.373, 5.053, 10.015], [7.07, 8.876, 7.651], [2.299, 9.686, 12.575], [6.504, 3.209, 12.266], [6.327, 4.96, 9.682], [9.403, 4.083, 11.315], [4.881, 5.023, 10.48], [9.167, 9.264, 10.463], [3.097, 2.569, 7.828], [2.08, 8.963, 5.632], [1.762, 10.338, 6.462], [2.645, 7.499, 6.113], [8.332, 1.097, 7.112], [2.472, 10.2, 7.906], [7.482, 9.965, 5.292], [10.321, 6.966, 8.161], [2.502, 8.888, 10.143], [4.007, 6.961, 5.424], [9.94, 6.585, 9.759], [0.032, 9.256, 11.317], [2.395, 1.121, 5.707], [9.405, 10.048, 9.056], [5.2, 3.786, 11.536], [0.201, 0.15, 6.792], [9.241, 6.435, 7.04], [7.943, 5.784, 7.732], [0.491, 2.085, 10.074], [3.154, 8.936, 8.64], [8.818, 7.704, 10.151], [2.45, 3.859, 8.753], [5.884, 4.93, 5.139], [5.554, 4.186, 21.844], [5.557, 7.687, 21.838], [8.082, 0.693, 22.039], [5.57, 8.616, 15.705], [8.079, 7.691, 22.035], [4.298, 0.686, 23.422], [2.715, 2.221, 18.584], [9.548, 4.189, 23.434], [2.828, 7.684, 22.029], [4.188, 7.988, 18.988], [4.03, 5.238, 19.133], [0.307, 0.7, 21.84], [3.642, 4.398, 16.328], [1.443, 5.952, 20.211], [4.299, 4.185, 23.427], [8.912, 9.217, 17.006], [0.376, 7.558, 19.692], [5.588, 2.439, 23.801], [6.766, 2.481, 20.141], [0.304, 4.187, 21.851], [9.548, 7.69, 23.422], [3.397, 6.369, 17.689], [5.642, 0.819, 19.75], [3.148, 2.432, 23.856], [1.731, 7.753, 18.064], [6.296, 0.448, 17.945], [0.34, 9.441, 23.785], [3.985, 9.527, 16.812], [1.716, 9.437, 22.317], [0.306, 7.686, 21.84], [2.832, 0.69, 22.031], [3.149, 9.435, 23.843], [6.686, 5.964, 20.208], [6.072, 7.766, 19.561], [5.635, 4.268, 19.643], [6.338, 2.372, 16.196], [8.398, 5.945, 23.855], [9.551, 0.691, 23.425], [5.559, 0.697, 21.842], [1.712, 2.437, 22.33], [9.478, 6.197, 19.232], [5.588, 9.438, 23.789], [1.345, 0.592, 18.162], [6.964, 5.939, 22.327], [10.48, 0.555, 19.678], [8.079, 4.19, 22.047], [9.224, 0.77, 17.291], [3.15, 5.94, 23.853], [2.769, 9.436, 18.464], [6.967, 9.441, 22.326], [1.541, 2.362, 20.191], [5.329, 0.155, 14.948], [4.835, 1.038, 16.594], [4.682, 2.597, 18.729], [4.297, 7.684, 23.417], [1.712, 5.934, 22.329], [8.401, 9.44, 23.853], [8.357, 5.92, 17.494], [0.338, 5.942, 23.801], [6.964, 2.441, 22.332], [3.728, 0.429, 19.387], [7.808, 5.35, 15.584], [6.641, 9.539, 20.225], [1.657, 3.829, 17.874], [4.979, 6.771, 16.609], [5.007, 7.876, 14.097], [7.492, 9.413, 15.607], [1.509, 9.392, 20.199], [8.4, 2.439, 23.861], [5.588, 5.938, 23.794], [0.34, 2.436, 23.804], [2.828, 4.186, 22.044], [9.597, 7.306, 16.629], [6.696, 4.537, 17.942], [0.786, 7.622, 15.149], [4.562, 6.397, 11.17], [2.944, 1.698, 16.601], [0.087, 4.202, 19.53], [0.084, 9.616, 15.764], [9.438, 2.212, 19.59], [1.026, 3.544, 15.308], [9.636, 9.269, 19.068], [9.997, 6.63, 13.719], [7.266, 7.773, 17.937], [3.951, 8.169, 12.254], [9.166, 2.149, 14.799], [6.336, 3.26, 13.862], [5.794, 4.521, 15.723], [7.232, 1.158, 14.431], [0.419, 1.265, 15.975], [9.464, 4.296, 14.613], [7.95, 2.438, 17.921]]}, "structure_after_r2SCAN": {"cell_angstrom": [10.5, 10.5, 29.0], "elements": "Si Si O O O O O Si O O Si O O O Si O O O Si O O Si Si O O O O Si O O O O Si O Si O Si O Si O O O O O Si O Si Si Si O O Si Si O O O O O O Si O O O O O Si O Si Si O Si O O O O Hf O Hf Hf Hf O O O O O O Hf Hf Hf O O O Hf Hf Hf O O O O O Hf O O O O Hf Hf O O Hf O Hf O O O Hf Hf O O O Hf Hf O O Hf O Hf Hf O Hf O Hf O O O O O O O O O O O O O O Dy O O Dy O O O O O O Sm O O Dy Sm Dy Sm Sm", "tags": "00011101010000001100100100011011000111101101111110000000010110110001011022212212211211211212211211212222111122221212121212111122212211111111222211111111111111111111", "positions_angstrom": [[7.484, 8.54, 6.103], [7.099, 0.85, 6.092], [1.597, 6.34, 5.761], [5.599, 9.887, 12.047], [1.156, 5.502, 16.243], [8.1, 10.008, 11.363], [4.735, 9.194, 8.77], [1.579, 9.804, 11.155], [6.748, 2.186, 5.226], [1.335, 0.761, 10.456], [2.865, 2.581, 6.228], [6.34, 3.605, 7.336], [8.898, 7.745, 6.15], [1.711, 3.65, 5.792], [1.023, 4.974, 6.403], [5.766, 0.5, 6.992], [8.755, 4.037, 16.975], [7.952, 4.044, 11.911], [5.43, 6.338, 5.867], [4.28, 2.982, 5.588], [6.712, 1.684, 11.799], [6.027, 9.98, 8.242], [9.657, 0.68, 7.922], [9.874, 2.524, 11.131], [5.428, 6.012, 7.482], [2.886, 7.628, 7.718], [1.308, 4.886, 8.005], [1.434, 3.924, 15.874], [0.513, 6.697, 10.983], [9.919, 5.189, 6.211], [6.494, 0.329, 9.528], [10.501, 4.629, 12.358], [6.574, 5.019, 8.119], [10.076, 2.051, 8.716], [5.82, 3.424, 5.795], [1.603, 3.244, 9.961], [6.629, 0.163, 11.12], [1.661, 6.801, 13.376], [0.394, 6.243, 12.574], [6.456, 7.503, 5.437], [3.679, 4.664, 9.419], [9.404, 5.036, 9.941], [7.07, 8.876, 7.651], [2.327, 9.722, 12.539], [6.499, 3.285, 12.167], [6.296, 5.018, 9.677], [9.446, 4.078, 11.253], [4.85, 5.107, 10.474], [9.197, 9.264, 10.44], [3.097, 2.569, 7.828], [2.08, 8.963, 5.632], [1.762, 10.338, 6.462], [2.645, 7.499, 6.113], [8.332, 1.097, 7.112], [2.472, 10.2, 7.906], [7.482, 9.965, 5.292], [10.321, 6.966, 8.161], [2.504, 8.862, 10.128], [4.007, 6.961, 5.424], [9.938, 6.591, 9.762], [0.054, 9.27, 11.291], [2.395, 1.121, 5.707], [9.402, 10.032, 9.026], [5.154, 3.861, 11.51], [0.201, 0.15, 6.792], [9.241, 6.435, 7.04], [7.943, 5.784, 7.732], [0.511, 2.074, 10.061], [3.154, 8.936, 8.64], [8.804, 7.716, 10.137], [2.455, 3.873, 8.751], [5.884, 4.93, 5.139], [4.837, 3.874, 21.37], [4.84, 7.374, 21.363], [7.365, 0.38, 21.564], [5.232, 8.159, 15.852], [7.362, 7.378, 21.561], [3.581, 0.374, 22.947], [2.223, 1.992, 18.225], [8.831, 3.876, 22.959], [2.111, 7.371, 21.554], [3.102, 7.572, 19.094], [3.034, 4.219, 18.81], [-0.41, 0.387, 21.365], [3.03, 3.895, 15.739], [0.891, 5.75, 19.504], [3.582, 3.872, 22.952], [8.34, 9.014, 16.768], [-0.458, 7.331, 19.151], [4.871, 2.126, 23.327], [6.083, 2.178, 19.713], [-0.414, 3.874, 21.376], [8.831, 7.377, 22.948], [2.392, 5.954, 17.929], [5.111, 0.46, 19.261], [2.431, 2.12, 23.381], [1.014, 7.633, 17.552], [5.95, 0.151, 17.455], [-0.378, 9.128, 23.31], [3.716, 9.103, 16.919], [0.999, 9.124, 21.842], [-0.411, 7.373, 21.365], [2.115, 0.377, 21.556], [2.432, 9.122, 23.368], [5.876, 5.645, 19.665], [5.093, 7.381, 19.068], [4.956, 3.84, 19.142], [5.482, 2.026, 15.545], [7.681, 5.632, 23.38], [8.834, 0.378, 22.95], [4.842, 0.384, 21.368], [0.995, 2.124, 21.855], [8.729, 5.805, 19.111], [4.87, 9.125, 23.314], [0.806, 0.316, 17.839], [6.247, 5.626, 21.852], [9.784, 0.377, 19.195], [7.362, 3.877, 21.573], [8.839, 0.435, 17.262], [2.432, 5.627, 23.378], [2.108, 9.205, 18.223], [6.25, 9.128, 21.851], [0.885, 2.077, 19.744], [4.708, -0.598, 14.696], [4.252, 0.647, 16.203], [4.254, 2.106, 18.073], [3.58, 7.371, 22.942], [0.994, 5.621, 21.855], [7.684, 9.127, 23.379], [7.609, 5.711, 17.354], [-0.379, 5.629, 23.326], [6.247, 2.128, 21.857], [3.159, 0.201, 19.099], [7.123, 5.512, 15.426], [5.852, 9.106, 19.737], [0.897, 3.213, 17.308], [4.293, 6.356, 17.217], [4.641, 6.955, 14.458], [7.04, 9.114, 15.265], [0.78, 9.071, 19.778], [7.683, 2.126, 23.386], [4.87, 5.625, 23.319], [-0.377, 2.124, 23.329], [2.111, 3.873, 21.57], [9.079, 7.118, 16.788], [6.056, 4.157, 17.489], [0.35, 7.392, 15.258], [4.559, 6.473, 11.209], [2.363, 1.215, 16.26], [-0.559, 3.866, 19.06], [-0.506, 9.376, 15.553], [8.763, 2.062, 19.167], [0.435, 3.234, 14.825], [8.865, 8.994, 18.866], [9.671, 6.518, 13.641], [6.51, 7.618, 17.483], [3.954, 8.129, 12.606], [8.397, 1.844, 15.068], [6.407, 3.405, 13.751], [5.093, 4.524, 15.377], [6.617, 0.634, 14.064], [-0.066, 1.035, 15.785], [8.75, 4.16, 14.523], [7.362, 2.153, 17.218]]}, "notes_on_the_results": {"known_limit": "Where our DFT code holds a lanthanide's 4f shell in the core, it uses pslibrary's PAW files with an added f projector. That projector was set by agreement with VASP, so a repeat in VASP isn't wholly independent. "}, "run_times": ["melt and quench of 2 cells with the learned potential PET-MAD, 64 runs (164 atoms): 3,714 to 6,602 s each on 4 vCPUs (AMD EPYC).", "r²SCAN relaxation in our DFT code, 128 runs (164 atoms): 125 to 1,239 s each on 16 vCPUs (AMD EPYC, Intel Xeon).", "HSE06 single point in our DFT code, 4 runs (164 atoms): 522 to 854 s each on 16 vCPUs (AMD EPYC, Intel Xeon)."]}